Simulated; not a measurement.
{"formula": "Tl3Cd2SbO6", "space_group": "C2/m", "property": "Bader charges", "method": {"name": "r²SCAN, with Bader's analysis of the density", "program": "our DFT code", "known_error": "In our tests on over 100 crystals, our DFT code's and VASP's mean charges of an element differed by 0.01 e in the median, and by about 0.3 e at most, in perchlorates, where our DFT code's match a calculation with all the electrons."}, "notes": ["A Bader charge is not an oxidation state: in a salt it's usually smaller, and in an alloy it also counts how the atoms share the space.", "Our own script averages the atoms' charges, and gives any maximum of the density on a bond between two like atoms of a non-metal or metalloid to those atoms.", "The values leave out spin–orbit coupling.", "The remaining notes are on the crystal's structure and ground state.", "The gap of an oxide of Zn, Cd, In or tetravalent Sn in r²SCAN is often half the real one.", "With spin–orbit coupling a gap in r²SCAN is usually too narrow, so it needn't be nearer the real one than the gap without."], "structure": {"cell": {"a": 5.819, "b": 10.154, "c": 6.602, "beta": 105.36}, "sites": [["Tl", "2a", 0, 0, 0], ["Tl", "4g", 0, 0.3296, 0], ["Cd", "4h", 0, 0.1666, 0.5], ["Sb", "2d", 0, 0.5, 0.5], ["O", "4i", 0.2771, 0, 0.6925], ["O", "8j", 0.2048, 0.3568, 0.6661]], "relaxed_in": "r²SCAN", "starting_structure": "a calculated one from the Alexandria database"}, "values": {"mean_charges_e": {"Tl": 0.69, "Cd": 1.28, "Sb": 2.94, "O": -1.26}, "mean_basin_volumes_Å3": {"Tl": 23.6, "Cd": 14.9, "Sb": 9.3, "O": 13.0}}, "ground_state": {"method": "r²SCAN", "program": "our DFT code", "energy_above_hull_meV_per_atom": 40, "magnetic_order": "none"}, "run_times": {"this_property": ["Our DFT code, r²SCAN single point with Bader charges (12 atoms, 245 k-points): 37 s on 4 vCPUs (Intel Xeon)."]}}